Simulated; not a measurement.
{"formula": "NiGaIO6", "space_group": "P-31c", "property": "Bader charges", "method": {"name": "r²SCAN, with Bader's analysis of the density", "program": "our DFT code", "known_error": "In our tests on over 100 crystals, our DFT code's and VASP's mean charges of an element differed by 0.01 e in the median, and by about 0.3 e at most, in perchlorates, where our DFT code's match a calculation with all the electrons."}, "notes": ["A Bader charge is not an oxidation state: in a salt it's usually smaller, and in an alloy it also counts how the atoms share the space.", "Our own script averages the atoms' charges, and gives any maximum of the density on a bond between two like atoms of a non-metal or metalloid to those atoms.", "The values leave out spin–orbit coupling.", "The remaining notes are on the crystal's structure and ground state.", "r²SCAN can choose the wrong magnetic order, or give one to a crystal that really has none."], "caution": "The crystal's structure or ground state is in some doubt; see the notes after the results.", "structure": {"cell": {"a": 5.005, "c": 8.828}, "sites": [["Ni", "2b", 0, 0, 0], ["Ga", "2c", "1/3", "2/3", 0.25], ["I", "2d", "2/3", "1/3", 0.25], ["O", "12i", 0.0128, 0.3588, 0.6319]], "relaxed_in": "r²SCAN", "starting_structure": "a calculated one from the Alexandria database"}, "values": {"mean_charges_e": {"Ni": 1.42, "Ga": 2.02, "I": 3.62, "O": -1.18}, "mean_basin_volumes_Å3": {"Ni": 9.3, "Ga": 6.8, "I": 8.4, "O": 11.9}}, "ground_state": {"method": "r²SCAN", "program": "our DFT code", "energy_above_hull_meV_per_atom": 30, "magnetic_order": "antiferromagnetic"}, "notes_on_the_results": {"notes": ["The remaining notes are on the crystal's structure and ground state.", "Without a U, the gap in r²SCAN of a compound with moments on an open d shell can be several times too narrow."]}, "run_times": {"this_property": ["Our DFT code, r²SCAN single point with Bader charges (18 atoms, 320 k-points, spin-polarised): 30 s on 16 vCPUs (Intel Xeon)."]}}